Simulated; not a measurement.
{"formula": "Cs2NaAgF6", "space_group": "Fm-3m", "property": "phonon spectrum", "method": {"name": "harmonic phonons by finite displacements in r²SCAN", "program": "The DFT code for the forces and phonopy 4.13 for the interpolation, with our own scripts for the force constants and sums", "known_error": "In our tests of r²SCAN on magnetic insulators, mostly with a U, the highest optical frequency at Γ, without any longitudinal shift, was typically 1% from the measured one and at worst 35% (17 crystals), and the entropy, which lacks the spins' part, up to 22% too low (4)."}, "notes": ["The force constants are from frozen waves at 4 distinct wavevectors, on a superlattice that is at least 12 Å across.", "Its magnetic state has less symmetry than its space group, as has any distortion that comes with it, which can split modes, and where it makes two kinds of one named point, the softer is listed.", "The LO–TO splitting is from Born charges and ε∞ found by perturbation theory with PBEsol+U, on the crystal as relaxed in PBEsol+U, with a U of 5 eV on Ag, so the longitudinal modes and the highest frequency are less sure than the rest.", "The optical frequencies at Γ are without the shift of the longitudinal modes.", "The sums over the modes are given whether or not the crystal survives to each temperature, and leave out anharmonicity, thermal expansion and the spins' part.", "An instability between the calculated wavevectors could be missed, as could a weak one to a uniform strain.", "The Debye temperature is that of a Debye spectrum with the same mean frequency, and can lie far from the usual one, which rests on the sound waves.", "The dispersion's lines are in the reciprocal axes of the conventional cell, and run from Γ up to the wave that doubles the primitive cell. A point with * is interpolated, which is least sure for the lowest branches, and can make a real mode imaginary. At ζ = 0 the longitudinal modes have their shift for that direction. The moments make some equivalent directions unlike. Each line is only one of those, and its indices don't say which.", "The remaining notes are on the crystal's structure and ground state.", "r²SCAN can choose the wrong magnetic order, or give one to a crystal that really has none."], "caution": "The crystal's structure or ground state is in some doubt; see the notes after the results.", "values": {"has_imaginary_modes": false, "highest_frequency_cm-1": 453, "optical_frequencies_at_gamma_cm-1": [75, 75, 75, 96, 96, 96, 112, 112, 112, 169, 170, 170, 181, 181, 181, 191, 191, 192, 206, 206, 206, 349, 349, 410, 410, 410, 433], "highest_longitudinal_frequency_at_gamma_cm-1": 444, "frequencies_at_zone_boundary_cm-1": {"L": [53, 53, 65, 65, 75, 77, 101, 101, 111, 119, 125, 126, 166, 173, 177, 177, 178, 179, 188, 188, 201, 201, 230, 236, 358, 358, 398, 398, 428, 453], "X": [62, 62, 66, 67, 67, 89, 89, 92, 105, 116, 133, 133, 169, 169, 170, 177, 181, 181, 185, 185, 208, 208, 223, 240, 348, 379, 409, 409, 419, 422]}, "dispersion_cm-1": {"(ζ, 0, 0)": {"ζ = 0": [0, 0, 0, 75, 75, 75, 96, 96, 106, 112, 112, 112, 169, 170, 170, 181, 181, 191, 191, 192, 200, 206, 206, 235, 349, 349, 410, 410, 433, 444], "ζ = 1/2*": [39, 39, 65, 71, 72, 72, 93, 93, 114, 115, 123, 123, 171, 171, 174, 177, 179, 180, 191, 191, 207, 207, 208, 237, 349, 363, 409, 409, 426, 439], "ζ = 1": [62, 62, 66, 67, 67, 89, 89, 92, 105, 117, 133, 134, 169, 169, 170, 178, 181, 181, 185, 185, 208, 209, 222, 240, 348, 379, 409, 409, 419, 424]}, "(ζ, ζ, 0)": {"ζ = 0": [0, 0, 0, 75, 75, 75, 96, 96, 106, 112, 112, 112, 169, 170, 170, 181, 181, 191, 191, 192, 200, 206, 206, 235, 349, 349, 410, 410, 433, 444], "ζ = 1/2*": [50, 52, 67, 69, 74, 78, 94, 100, 108, 121, 124, 126, 169, 171, 172, 178, 180, 182, 188, 196, 199, 201, 224, 236, 356, 358, 398, 412, 426, 443], "ζ = 1": [62, 62, 66, 67, 67, 89, 89, 92, 105, 116, 133, 133, 169, 169, 170, 177, 181, 181, 185, 185, 208, 208, 223, 240, 348, 379, 409, 409, 419, 422]}, "(ζ, ζ, ζ)": {"ζ = 0": [0, 0, 0, 75, 75, 75, 96, 96, 106, 112, 112, 112, 169, 170, 170, 181, 181, 191, 191, 192, 200, 206, 206, 235, 349, 349, 410, 410, 433, 444], "ζ = 1/4*": [33, 34, 58, 72, 72, 74, 98, 98, 104, 115, 119, 119, 168, 173, 174, 179, 180, 185, 190, 191, 204, 204, 212, 237, 353, 354, 404, 404, 430, 450], "ζ = 1/2": [53, 53, 65, 65, 75, 77, 101, 101, 111, 119, 125, 126, 166, 173, 177, 177, 178, 179, 188, 188, 201, 201, 230, 236, 358, 358, 398, 398, 428, 453]}}, "density_of_states": {"bin_width_cm-1": 25, "percent_of_modes": [0, 2, 14, 9, 10, 4, 9, 19, 7, 5, 0, 0, 0, 0, 6, 1, 7, 5, 0]}, "mean_frequency_cm-1": 192, "mean_frequency_by_element_cm-1": {"Cs": 73, "Na": 180, "Ag": 191, "F": 233}, "debye_temperature_of_the_mean_frequency_K": 367, "widest_gap_cm-1": 108, "branch_groups": [{"branches": 12, "range_cm-1": [0, 134], "kinetic_energy_percent": {"Cs": 49, "F": 35, "Ag": 14}}, {"branches": 12, "range_cm-1": [166, 240], "kinetic_energy_percent": {"F": 72, "Na": 23}}, {"branches": 2, "range_cm-1": [348, 379], "kinetic_energy_percent": {"F": 98}}, {"branches": 4, "range_cm-1": [398, 453], "kinetic_energy_percent": {"F": 82, "Ag": 18}}], "zero_point_energy_meV_per_atom": 35.6, "vibrational_free_energy_meV_per_atom": {"50 K": 35, "100 K": 31, "200 K": 12, "298 K": -17, "600 K": -148, "1000 K": -381}, "vibrational_entropy_J_per_K_mol_atoms": {"50 K": 3.9, "100 K": 11.5, "200 K": 24.0, "298 K": 32.8, "600 K": 49.4, "1000 K": 61.9}, "isochoric_heat_capacity_J_per_K_mol_atoms": {"50 K": 7.3, "100 K": 14.7, "200 K": 20.8, "298 K": 22.8, "600 K": 24.4, "1000 K": 24.7}, "isochoric_specific_heat_at_298_K_J_per_g_K": 0.447, "mean_on_site_force_constant_N_per_m": {"Cs": 46, "Na": 45, "Ag": 349, "F": 75}, "rms_displacement_along_one_axis_at_298_K_Å": {"Cs": 0.116, "Na": 0.118, "Ag": 0.088, "F": 0.128}, "rms_displacement_along_one_axis_at_0_K_Å": {"Cs": 0.044, "Na": 0.066, "Ag": 0.037, "F": 0.07}}, "structure": {"cell": {"a": 8.846}, "sites": [["Cs", "8c", 0.25, 0.25, 0.25], ["Na", "4a", 0, 0, 0], ["Ag", "4b", 0.5, 0.5, 0.5], ["F", "24e", 0.2635, 0, 0]], "relaxed_in": "r²SCAN", "starting_structure": "a calculated one from the Open Quantum Materials Database"}, "ground_state": {"method": "r²SCAN", "program": "dft", "energy_above_hull_meV_per_atom": 0, "magnetic_order": "antiferromagnetic"}, "notes_on_the_results": {"notes": ["The zone's boundary is listed only where a wave doubles the cell. The softest mode there has 67% of its kinetic energy on Cs, 17% on Ag and 16% on F, and moves the atoms mostly across the wavevector. Cs moves furthest.", "The forces are those of its calculated antiferromagnetic order at 0 K.", "The remaining notes are on the crystal's structure and ground state.", "Without a U, the gap in r²SCAN of a compound with moments on an open d shell can be several times too narrow."]}, "run_times": {"this_property": ["r²SCAN single point (20 atoms, 64 k-points, spin-polarised): 41 s on 4 vCPUs (Intel Xeon).", "r²SCAN single point, 29 runs (spin-polarised): from 11 s (20 atoms, 64 k-points) to 65 s (40 atoms, 32 k-points) on 16 vCPUs, summing to 17 min.", "PBEsol+U single point, 2 runs (20 atoms, spin-polarised): 16 s (36 k-points) and 25 s (108 k-points) on 4 vCPUs (Intel Xeon).", "PBEsol+U relaxation (20 atoms, 36 k-points, spin-polarised, 5 steps): 22 s on 16 vCPUs (Intel Xeon).", "PBEsol+U single point with band energies, 2 runs (20 atoms, 108 k-points, spin-polarised): 12 s (bands at 12 k-points) and 23 s (bands at 44 k-points) on 16 vCPUs (Intel Xeon).", "PBEsol+U DFPT permittivity and Born charges with their ground state (20 atoms, 64 k-points, further k-points of its own for the field's response, spin-polarised): 34 s on 16 vCPUs (Intel Xeon).", "phonopy, phonon spectrum and thermal properties from given force constants (10 atoms): 2 s on 4 vCPUs (AMD EPYC).", "phonopy, phonon density of states from given force constants (10 atoms): 2 s on 4 vCPUs (AMD EPYC).", "phonopy, phonon dispersion from given force constants (10 atoms): 1 s on 4 vCPUs (AMD EPYC).", "Together these used 5.0 vCPU-hours."]}}